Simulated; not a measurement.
{"formula": "Sr2MnReO6", "space_group": "P2_1/c", "property": "surface energy and work function", "of": {"face": "(0 0 1)", "terminations": ["Sr2O2, with 2 O at 1.78 Å beneath it as cut", "2 O, with MnRe at 0.21 Å beneath it as cut"]}, "method": {"name": "r²SCAN on a slab", "program": "dft", "known_error": "In our r²SCAN tests on four faces of Fe and Ni, work functions were 0.25 to 1.0 eV too low, and Fe's mean surface energy matched measurement; other magnets' are untested."}, "notes": ["The slab was started in the crystal's magnetic order, and no other was tried at the face.", "The surface stress is rough: in our test on one face of a metal, it went from 0.8 to 1.9 N/m with the mesh and the thickness.", "The moments are sizes, for each element's outermost atoms, however deep those lie. Each is within a sphere whose radius is about 0.4 of its atom's shortest bond, so a change in that bond at the face changes the value by that alone.", "The cut breaks 19.0 Sr–O (2.55 to 2.78 Å), 3.2 Mn–O (2.07 Å) and 3.2 Re–O (1.94 Å) bonds per nm², besides 6.3 Sr–O (3.17 to 3.21 Å) contacts, for the two new faces together.", "The slab's two sides differ, so its energy and stress are their means, and any pair of numbers is in the order of the terminations.", "The slab's atoms weren't shaken in DFT, so any distortion that orders the orbitals at the face may have been missed. In our tests with a U on six faces whose ions have a choice of orbitals, shaking lowered two surface energies, by 12 and 23%.", "The slab is bare and stoichiometric. A learned potential (PET-OMat) chose its cut and starting positions, from which r²SCAN relaxed it, with its middle held. A reconstruction may have been missed, and no other thickness was tried.", "The values leave out spin–orbit coupling.", "The remaining notes are on the crystal's structure and ground state.", "Without a U, r²SCAN can turn an insulating oxide or halide with moments into a metal.", "The magnetic orders were compared without spin–orbit coupling, which is strong on Re, and can change which is lowest.", "r²SCAN can give a metal moments that are too large, or that the real one lacks, and can choose the wrong order."], "caution": "Some of these results are doubtful; see the notes after them.", "structure": {"cell": {"a": 5.625, "b": 5.622, "c": 9.708, "beta": 125.12}, "sites": [["Sr", "4e", 0.2521, 0.0212, 0.751], ["Mn", "2a", 0, 0, 0], ["Re", "2d", 0.5, 0, 0.5], ["O", "4e", 0.2076, 0.0072, 0.258], ["O", "4e", 0.2622, 0.705, 0.0249], ["O", "4e", 0.3149, 0.2275, 0.0271]], "relaxed_in": "r²SCAN", "starting_structure": "a calculated one from the Open Quantum Materials Database", "slab": {"atoms": 40, "thickness_A": 15.9, "surface_cell": {"a": 5.63, "b": 5.62, "gamma": 90.0}}}, "values": {"mean_surface_energy_J_per_m2": 1.1, "work_function_eV": [1.64, 4.96], "mean_tensile_surface_stress_averaged_over_directions_N_per_m": 0.8, "outer_atoms_move_out_from_slab_middle_A": [{"O": {"least": -0.23, "greatest": -0.02}, "Sr": -0.34}, {"O": {"least": -0.27, "greatest": 1.11}}], "moment_within_spheres_of_topmost_atoms_μB": [{"Mn": 3.15, "Re": 0.73}, {"Mn": 3.92, "Re": 0.25}], "their_moment_within_spheres_in_the_crystal_μB": [{"Mn": 3.87, "Re": 0.4}, {"Mn": 3.87, "Re": 0.4}]}, "ground_state": {"method": "r²SCAN", "program": "dft", "energy_above_hull_meV_per_atom": 0, "magnetic_order": "ferrimagnetic"}, "notes_on_the_results": {"notes": ["Relaxing moves O atoms by up to 1.5 Å, so the values are of a face that has rearranged, and may no longer end as it was cut.", "In r²SCAN+U (U = 1.7 eV on Mn) the crystal is a metal. Here it's relaxed and cut without the U, which our slabs keep only for closed shells, or for magnets with a clear gap. The slab's d or f electrons may still have settled in other orbitals than the crystal's, which isn't checked directly.", "Another cut of this face gives 1.13 J/m²."]}, "run_times": {"this_property": ["The learned potential PET-OMat, first guess at the structure, which DFT may not use (20 atoms): 7 s on 4 vCPUs (AMD EPYC).", "The learned potential PET-OMat, screening and relaxations of candidate slabs, 3 runs (at most 96 atoms): from 1.9 min (1 face) to 5.8 min (14 faces) on 16 vCPUs (AMD EPYC), summing to 11 min.", "r²SCAN relaxation in a fixed cell, 5 runs (spin-polarised, cell with vacuum): from 2.3 min (40 atoms, 35 k-points, 7 steps) to 19 min (80 atoms, 25 k-points, 17 steps) on 16 vCPUs (AMD EPYC), summing to 42 min.", "r²SCAN single point, 10 runs (spin-polarised): from 64 s (20 atoms, 900 k-points) to 9.5 min (80 atoms, 49 k-points, cell with vacuum) on 16 vCPUs (AMD EPYC), summing to 33 min.", "Together these used 23 vCPU-hours.", "These runs were for 5 cuts of its faces together."]}}